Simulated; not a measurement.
{"formula": "Hg(NO3)I", "space_group": "Pnma", "property": "Seebeck coefficient against doping and temperature", "of": {"carriers": "electrons"}, "method": {"name": "Boltzmann equation at a constant relaxation time, on HSE06's bands with spin–orbit coupling, as our own script fitted them to its levels and r²SCAN's", "program": "The DFT code and BoltzTraP2 26.3.1", "known_error": "In our only tests with gaps over 1 eV in r²SCAN, on three oxides and TiCoSb, whose gaps reach 2.2 eV, it fell short of all 14 measured coefficients, typically by a third."}, "notes": ["BoltzTraP2 interpolated the bands from 143 k-points that symmetry leaves distinct, and misses further points near the edges by about 2 meV.", "Each mass is that of one parabolic band with as many electrons and the same conductivity or Seebeck coefficient.", "The values without an axis are for grains of all orientations side by side.", "While one sign of carrier conducts, the coefficient depends on how the relaxation time changes with energy, and not on its length. The second set of values has scattering in proportion to the density of states, which in doped crystals missed measurements by more, nearly always falling short, and sometimes had the wrong sign.", "The highest power factor is sought among the dopings of 10¹⁷ to 10²¹ per cm³ that give the coefficient the carriers' own sign, and leave the Fermi level within 0.5 eV of the gap.", "Doping only moves the Fermi level in the static crystal's bands, which is crude at 10²¹ per cm³. Phonon drag and polarons are left out, and whether the crystal can be so doped or so heated isn't calculated.", "The remaining notes are on the crystal's structure and ground state.", "The gap in r²SCAN+rVV10 is typically 20 to 30% too narrow, by our tests."], "values": {"net_doping_per_cm3": [1e+18, 1e+19, 1e+20, 1e+21], "seebeck_coefficient_microvolt_per_K": {"300 K": [-592, -396, -209, -53], "600 K": [-673, -475, -279, -95], "900 K": [-711, -513, -315, -122]}, "seebeck_coefficient_with_scattering_by_density_of_states_microvolt_per_K": {"300 K": [-519, -324, -158, -31], "600 K": [-630, -433, -241, -73], "900 K": [-678, -480, -284, -100]}, "seebeck_coefficient_by_axis_microvolt_per_K": {"a": {"300 K": [-566, -369, -190, -63], "600 K": [-668, -470, -277, -102], "900 K": [-711, -512, -315, -122]}, "b": {"300 K": [-608, -411, -219, -57], "600 K": [-683, -484, -287, -104], "900 K": [-722, -524, -326, -135]}, "c": {"300 K": [-592, -395, -207, -36], "600 K": [-658, -460, -262, -63], "900 K": [-686, -487, -288, -86]}}, "conductivity_over_relaxation_time_1e18_per_ohm_m_s": {"300 K": [0.021, 0.21, 2.0, 17], "600 K": [0.019, 0.19, 1.8, 16], "900 K": [0.017, 0.17, 1.7, 15]}, "conductivity_over_relaxation_time_by_axis_1e18_per_ohm_m_s": {"a": {"300 K": [0.017, 0.17, 1.5, 12], "600 K": [0.013, 0.13, 1.3, 11], "900 K": [0.012, 0.12, 1.1, 10]}, "b": {"300 K": [0.03, 0.3, 3.0, 27], "600 K": [0.029, 0.29, 2.8, 26], "900 K": [0.027, 0.27, 2.7, 25]}, "c": {"300 K": [0.017, 0.17, 1.6, 12], "600 K": [0.014, 0.14, 1.4, 10], "900 K": [0.012, 0.12, 1.1, 8.5]}}, "fermi_level_above_the_conduction_band_bottom_eV": {"300 K": [-0.11, -0.05, 0.02, 0.16], "600 K": [-0.28, -0.16, -0.04, 0.15], "900 K": [-0.47, -0.29, -0.11, 0.12]}, "conductivity_mass_in_electron_masses": {"300 K": [1.3, 1.3, 1.4, 1.6], "600 K": [1.5, 1.5, 1.5, 1.8], "900 K": [1.7, 1.7, 1.7, 1.9]}, "seebeck_mass_in_electron_masses": {"300 K": [2.2, 2.2, 2.2, 1.8], "600 K": [2.0, 2.0, 2.0, 1.7], "900 K": [1.8, 1.8, 1.8, 1.5]}, "highest_power_factor_over_relaxation_time_1e10_W_per_m_K2_s": {"300 K": 9.7, "600 K": 19, "900 K": 25}, "doping_at_that_power_factor_per_cm3": {"300 K": 2e+20, "600 K": 4e+20, "900 K": 5e+20}, "seebeck_coefficient_at_that_power_factor_microvolt_per_K": {"300 K": -155, "600 K": -171, "900 K": -179}, "gap_of_these_bands_eV": 3.59}, "structure": {"cell": {"a": 7.268, "b": 5.248, "c": 12.547}, "sites": [["Hg", "4c", 0.0949, 0.25, 0.2351], ["N", "4c", 0.071, 0.25, 0.845], ["I", "4c", 0.3727, 0.25, 0.0932], ["O", "4c", 0.4376, 0.25, 0.72], ["O", "8d", 0.1354, 0.0423, 0.8765]], "relaxed_in": "r²SCAN+rVV10", "starting_structure": "a calculated one from the Materials Project"}, "ground_state": {"method": "r²SCAN+rVV10", "program": "dft", "energy_above_hull_meV_per_atom": 0, "magnetic_order": "none"}, "notes_on_the_results": {"notes": ["The bands are r²SCAN's, corrected by a fit to HSE06's own levels at 59 k-points. Near the edges the fit misses a point that is left out of it by about 26 meV, on average.", "The bands have a gap of 3.59 eV, against a gap of 2.72 eV in r²SCAN with spin–orbit coupling.", "Within 0.3 eV of their bottom, the conduction bands have minima at a point near k = (0.28, 0, 0) (2 valleys) and at Γ (one valley, 0.18 eV higher). Here k is in the reciprocal axes of the conventional cell. Near the valence band's top the fit misses one of HSE06's own levels by 97 meV. Valleys with a barrier of under 15 meV between them count as one."]}, "run_times": {"this_property": ["r²SCAN single point (24 atoms, 24 k-points): 14 s on 4 vCPUs (AMD EPYC).", "r²SCAN single point (24 atoms, 105 k-points): 10 s on 16 vCPUs (AMD EPYC).", "r²SCAN single point with band energies, 2 runs (24 atoms, 24 k-points): 16 s (bands at 35 k-points) and 20 s (bands at 60 k-points) on 16 vCPUs (AMD EPYC).", "r²SCAN+SOC single point with band energies, 7 runs (24 atoms, 24 k-points): from 10 s (bands at 5 k-points) to 2.0 min (bands at 48 k-points) on 16 vCPUs, summing to 6.8 min.", "Gaussian-process model of a hybrid's correction to the bands, 5 runs: 1 to 3 s each on 4 vCPUs (AMD EPYC), summing to 11 s.", "HSE06+SOC single point with band energies, 9 runs (24 atoms, 8 k-points, bands at 6 k-points, light settings): 1.9 to 4.3 min each on 32 vCPUs (Intel Xeon), summing to 23 min.", "BoltzTraP2, band interpolation and Boltzmann transport (24 atoms, 16 bands, 143 irreducible k-points): 6 s on 4 vCPUs (AMD EPYC).", "BoltzTraP2, band interpolation and search for valleys (24 atoms, 16 bands, 143 irreducible k-points): 3 s on 4 vCPUs (AMD EPYC).", "Together these used 15 vCPU-hours."]}}